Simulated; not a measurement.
{"formula": "ZrTi2AgC", "space_group": "P4/mmm", "property": "electric field gradients and quadrupole couplings", "method": {"name": "r²SCAN", "program": "dft", "known_error": "In our tests on 74 crystals, 83 quadrupole couplings of various elements lay typically 10% from the measured ones, and within 25% four times in five, though small ones can be far off."}, "notes": ["The gradients are for atoms at rest. Vzz is the tensor's principal value of largest size. A coupling is the size of eQVzz/h, for the isotope's tabulated quadrupole moment Q (Stone, IAEA, INDC(NDS)-0833, 2021)."], "caution": "Some of these results are doubtful; see the notes after them.", "values": {"sites": {"Zr": {"Vzz_1e21_V_per_m2": -19.1, "asymmetry": 0.0, "isotope": "91Zr", "quadrupole_coupling_size_MHz": 81.3, "highest_NQR_line_MHz": 24.4}, "Ti": {"Vzz_1e21_V_per_m2": -12.6, "asymmetry": 0.0, "Vzz_axis": "at right angles to c (towards a neighbouring C)", "isotope": "49Ti", "quadrupole_coupling_size_MHz": 75.3, "highest_NQR_line_MHz": 16.1}, "Ag": {"Vzz_1e21_V_per_m2": 0.63, "asymmetry": 0.0}, "C": {"Vzz_1e21_V_per_m2": 0.17, "asymmetry": 0.0}}}, "structure": {"cell": {"a": 4.218, "c": 4.499}, "sites": [["Zr", "1a", 0, 0, 0], ["Ti", "2e", 0, 0.5, 0.5], ["Ag", "1c", 0.5, 0.5, 0], ["C", "1b", 0, 0, 0.5]], "relaxed_in": "r²SCAN", "starting_structure": "a calculated one from the Alexandria database"}, "ground_state": {"method": "r²SCAN", "program": "dft", "energy_above_hull_meV_per_atom": 91, "magnetic_order": "none"}, "notes_on_the_results": {"notes": ["Among the atoms of Ti, Vzz lies along 2 different directions.", "At Zr, Ag and C, a coarser mesh of k-points may change the gradient by up to a quarter, or by 0.04 × 10²¹ V/m² where it is small."]}, "run_times": {"this_property": ["r²SCAN single point with electric field gradients, 2 runs (5 atoms): 20 s (2,268 k-points) and 27 s (4,704 k-points) on 4 vCPUs (Intel Xeon)."]}}